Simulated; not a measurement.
{"material": "amorphous SiO₂/largely crystalline HfO₂ with an oxide layer of 75% Po and 25% Dy", "family": "dipole layers between amorphous silica and largely crystalline hafnia", "design": {"dopant": "Dy", "codopant": "Po", "share": 75}, "added_cations_1e14_per_cm2": {"Dy": 1.81, "Po": 5.44}, "method": "Learned potentials made this structure. NEP89 quenched the two films, and PET-MAD relaxed them, and then, with every mass set to 25 u, melted the middle of the stack at 5000 K, held it at 3200 K for 4.5 ps, cooled it to 1400 K in 9 ps and then to 100 K, and relaxed it. r²SCAN in our DFT code at 500 eV (PAW, Γ point, dipole correction) then relaxed it for up to 12 steps, towards 0.12 eV/Å. Atoms tagged 0 stayed where the potentials put them, and those tagged 2 moved as one body. The undoped stacks' and crystalline oxides' values were calculated beforehand in our DFT code, with the same PAW files. A threshold shift is the vacuum step of a blank, which is the same stack with a layer of HfO₂, less this stack's. The learned potential is poor for open 4f shells, so it melted Y in place of Dy, and only the DFT relaxation tells the two apart. There Dy is trivalent, with its 4f electrons held in the core, so their levels are left out of the gap.", "check_against_measurements": "This method missed its check: for six elements, differences between mean shifts were 0.32 V off, where 0.25 was allowed and predicting no change gives 0.44. That supports a large change's direction, and not its size. The other quantities are unchecked. Measured with Dy alone, in other stacks: about −0.25 V from a 1 nm cap, of which an unknown share reached the interface (Van Elshocht et al., Journal of Vacuum Science and Technology B 27, 209, 2009). No measured shift was compared for Po.", "limits": "There is no silicon channel, gate metal or fixed charge, and the layer was put at the interface by hand. The potentials have no explicit long-range electrostatics. PET-MAD's energies favour large dipoles more than r²SCAN's do, so it probably exaggerates differences between layers. The slab's free faces can set its gap. The melt's height is fixed by an assumed volume for each oxide, which the added thickness mostly repeats.", "note": "This is one small glass. Its step scatters from glass to glass by 0.6 to 1.2 V, depending on the layer, so only the mean of many is a prediction. A state's shares are as our DFT code divides it among the atoms, and another division would give other shares.", "caution": "Some of these results are doubtful; see the notes after them.", "zero_of_the_shifts": "The blank only adds HfO₂ to HfO₂, which should shift nothing, yet its vacuum step lies 0.26 ± 0.05 V from that of the stack with no layer, for an unknown cause. So the zero of these shifts is unsure by about that much, and those from the blank were mostly more negative than the measured ones.", "threshold_shift_of_all_cells_V": {"mean": -0.756, "standard_error": 0.068, "cells": 127, "mean_from_the_stack_with_no_layer": -0.495}, "r2SCAN": {"vacuum_step_hafnia_less_silica_eV": -0.398, "slab_gap_eV": 2.661, "highest_filled_state_shares": {"O": 0.94, "Si": 0.0, "Hf": 0.05, "Po": 0.0, "Dy": 0.0}, "lowest_empty_state_shares": {"O": 0.45, "Si": 0.03, "Hf": 0.01, "Po": 0.52, "Dy": 0.0}, "threshold_shift_V": -1.146, "largest_force_left_eV_per_angstrom": 0.261, "dopants": {"Dy": {"effective_coordination_number": 5.8, "oxygen_bond_angstrom": 2.26, "share_of_its_oxygens_on_Si": 0.45, "share_of_its_oxygens_on_Hf": 0.36}, "Po": {"effective_coordination_number": 3.2, "oxygen_bond_angstrom": 2.03, "share_of_its_oxygens_on_Si": 0.39, "share_of_its_oxygens_on_Hf": 0.39}}, "Si_O_Si_bridges": 41, "oxygens_on_one_Si": 15, "O_O_bonds": 0}, "structure_from_the_learned_potentials": {"cell_angstrom": [10.5, 10.5, 30.0], "elements": "O Si Si Si O O O Si O O O O O O O Si O O Si Si O O Si O O Si O O Si O Si O Si O Si O O O Si O O O O O Si Si O O O Si O O O O Si O O Si O O O O O Si O Si O Si Si Si O O O O O Hf O Hf O O Hf Hf Hf Hf Hf O O O Hf O O O O Hf O Hf O O O O O O O O O O O O O Hf O Hf Hf O Hf Hf O O O O Hf Hf O O O Hf O O Hf O Hf Hf Hf O O O Hf O O O O Hf O O Po O Dy O O O Po Po O O O O Po O Dy Po O O Po O O O O", "tags": "11101010011010101100010010001110100001111110111101101010100001010011101011112111111121212122222122121222122212212221111121112221112222112212212111111111111111111111111", "positions_angstrom": [[0.829, 9.796, 12.291], [7.75, 8.853, 10.486], [1.455, 8.282, 12.245], [6.634, 8.382, 7.688], [4.363, 1.424, 16.798], [3.826, 2.789, 9.003], [6.953, 9.105, 11.846], [9.465, 2.589, 8.456], [0.504, 2.255, 7.992], [9.143, 9.814, 10.468], [0.365, 7.64, 11.236], [0.215, 10.23, 7.949], [3.352, 0.031, 14.06], [9.564, 5.928, 6.268], [1.572, 2.716, 15.732], [0.152, 10.073, 6.314], [0.297, 3.666, 12.227], [8.526, 6.031, 13.409], [8.408, 1.641, 6.019], [4.251, 2.934, 7.463], [5.741, 6.997, 7.69], [8.33, 1.8, 17.052], [5.97, 5.375, 7.611], [7.142, 5.053, 6.547], [4.464, 6.143, 10.488], [5.689, 0.572, 6.281], [8.088, 7.968, 7.145], [10.138, 7.206, 8.579], [9.543, 2.773, 11.666], [2.224, 5.668, 12.005], [5.665, 5.027, 10.496], [8.391, 1.663, 7.654], [3.642, 2.868, 10.567], [6.766, 9.087, 9.13], [2.854, 0.858, 6.327], [1.548, 0.157, 5.654], [4.211, 0.313, 5.611], [0.988, 0.697, 10.158], [9.97, 6.866, 10.136], [0.898, 10.361, 16.027], [4.944, 3.68, 11.082], [9.799, 1.249, 12.156], [2.198, 3.577, 10.598], [4.683, 4.481, 7.164], [10.382, 0.064, 11.186], [3.605, 6.614, 11.819], [4.81, 10.428, 20.692], [9.33, 2.573, 10.07], [3.076, 2.492, 6.402], [5.888, 2.995, 14.704], [0.065, 5.343, 10.346], [6.43, 4.784, 9.046], [8.428, 7.323, 10.427], [9.149, 4.119, 8.059], [8.298, 1.18, 15.574], [2.651, 0.53, 7.937], [2.931, 8.104, 11.557], [9.586, 7.378, 7.045], [9.504, 0.503, 5.62], [8.792, 3.213, 5.62], [6.974, 1.133, 5.43], [3.574, 1.43, 11.341], [6.045, 9.573, 6.775], [7.598, 4.848, 12.821], [5.433, 1.809, 7.318], [8.686, 4.574, 6.565], [8.26, 3.451, 12.34], [6.471, 8.081, 17.029], [1.208, 4.64, 11.28], [1.196, 0.878, 8.571], [6.61, 4.355, 14.04], [10.424, 8.464, 6.148], [8.388, 2.781, 20.843], [4.498, 6.555, 13.114], [3.342, 2.682, 18.859], [8.337, 6.735, 18.987], [10.142, 1.244, 22.755], [3.042, 9.265, 20.419], [6.629, 0.213, 18.908], [6.358, 8.097, 18.822], [4.892, 1.348, 19.169], [8.297, 1.353, 19.118], [10.315, 3.827, 20.515], [4.873, 6.566, 19.256], [6.642, 5.023, 24.143], [3.018, 5.653, 15.576], [4.893, 8.975, 24.508], [4.898, 2.575, 20.915], [4.893, 7.607, 23.037], [5.116, 3.798, 15.861], [3.138, 3.772, 22.557], [6.642, 6.491, 22.749], [10.145, 3.772, 22.56], [10.141, 5.021, 24.146], [3.14, 1.243, 22.752], [6.606, 9.347, 20.454], [4.889, 3.726, 24.508], [1.394, 8.972, 24.509], [3.148, 7.792, 18.976], [10.141, 6.491, 22.753], [4.81, 2.426, 13.621], [1.394, 3.725, 24.52], [1.391, 0.914, 24.57], [8.392, 0.918, 24.569], [5.433, 6.78, 17.102], [8.388, 6.17, 24.567], [6.649, 3.77, 22.56], [4.893, 0.916, 24.562], [4.763, 5.09, 20.71], [4.892, 2.357, 23.036], [6.649, 9.02, 22.554], [3.098, 3.915, 20.401], [1.391, 7.606, 23.034], [1.391, 6.168, 24.567], [8.392, 7.608, 23.035], [1.52, 6.617, 18.961], [6.925, 1.759, 14.873], [8.118, 8.082, 17.279], [9.932, 2.866, 18.744], [1.365, 7.775, 20.834], [10.142, 10.268, 24.14], [10.16, 9.314, 20.349], [1.45, 2.678, 20.985], [8.548, 10.082, 15.502], [3.144, 6.492, 22.753], [6.644, 10.272, 24.139], [10.144, 9.021, 22.553], [4.932, 7.848, 20.91], [6.498, 3.924, 20.477], [8.302, 7.911, 20.751], [1.391, 2.359, 23.044], [8.394, 2.361, 23.042], [3.141, 10.268, 24.139], [8.397, 3.726, 24.518], [6.74, 5.567, 19.356], [3.328, 5.304, 18.603], [3.141, 5.02, 24.144], [6.645, 1.242, 22.749], [10.263, 7.85, 18.759], [4.894, 6.168, 24.57], [8.395, 8.975, 24.51], [9.987, 9.023, 16.933], [3.141, 9.02, 22.552], [1.355, 10.297, 20.404], [4.745, 0.564, 12.788], [5.683, 9.454, 16.594], [5.11, 5.955, 15.055], [9.413, 5.475, 20.009], [0.978, 5.017, 17.417], [9.769, 7.772, 15.217], [0.973, 1.222, 14.544], [1.133, 6.393, 15.257], [6.727, 7.585, 15.201], [1.281, 7.692, 16.802], [1.599, 7.782, 13.766], [8.646, 5.397, 17.344], [9.8, 3.84, 16.944], [6.541, 2.683, 18.943], [3.149, 3.694, 16.934], [3.708, 10.067, 16.596], [6.776, 5.423, 11.577], [9.529, 1.944, 14.788], [8.222, 8.108, 13.943], [1.444, 5.114, 20.308], [8.437, 10.491, 20.698], [3.528, 10.308, 18.612], [9.652, 10.326, 18.479]]}, "structure_after_r2SCAN": {"cell_angstrom": [10.5, 10.5, 30.0], "elements": "O Si Si Si O O O Si O O O O O O O Si O O Si Si O O Si O O Si O O Si O Si O Si O Si O O O Si O O O O O Si Si O O O Si O O O O Si O O Si O O O O O Si O Si O Si Si Si O O O O O Hf O Hf O O Hf Hf Hf Hf Hf O O O Hf O O O O Hf O Hf O O O O O O O O O O O O O Hf O Hf Hf O Hf Hf O O O O Hf Hf O O O Hf O O Hf O Hf Hf Hf O O O Hf O O O O Hf O O Po O Dy O O O Po Po O O O O Po O Dy Po O O Po O O O O", "tags": "11101010011010101100010010001110100001111110111101101010100001010011101011112111111121212122222122121222122212212221111121112221112222112212212111111111111111111111111", "positions_angstrom": [[0.758, 9.808, 12.276], [7.74, 8.859, 10.48], [1.389, 8.296, 12.251], [6.634, 8.382, 7.688], [3.965, 1.414, 16.632], [3.826, 2.789, 9.003], [6.968, 9.11, 11.846], [9.465, 2.589, 8.456], [0.504, 2.255, 7.992], [9.119, 9.829, 10.431], [0.32, 7.643, 11.226], [0.215, 10.23, 7.949], [3.094, 0.052, 13.991], [9.564, 5.928, 6.268], [1.232, 2.761, 15.677], [0.152, 10.073, 6.314], [0.242, 3.671, 12.226], [8.372, 5.975, 13.481], [8.408, 1.641, 6.019], [4.251, 2.934, 7.463], [5.741, 6.997, 7.69], [7.968, 1.788, 16.961], [5.97, 5.375, 7.611], [7.142, 5.053, 6.547], [4.412, 6.157, 10.446], [5.689, 0.572, 6.281], [8.088, 7.968, 7.145], [10.138, 7.206, 8.579], [9.476, 2.794, 11.658], [2.177, 5.67, 11.967], [5.612, 5.037, 10.481], [8.391, 1.663, 7.654], [3.587, 2.875, 10.558], [6.766, 9.087, 9.13], [2.854, 0.858, 6.327], [1.548, 0.157, 5.654], [4.211, 0.313, 5.611], [0.963, 0.711, 10.153], [9.936, 6.866, 10.132], [0.606, 10.393, 16.022], [4.879, 3.701, 11.083], [9.738, 1.262, 12.128], [2.135, 3.578, 10.558], [4.683, 4.481, 7.164], [10.343, 0.082, 11.164], [3.544, 6.629, 11.78], [4.493, 10.438, 20.636], [9.299, 2.586, 10.062], [3.076, 2.492, 6.402], [5.63, 2.987, 14.672], [0.003, 5.34, 10.35], [6.43, 4.784, 9.046], [8.397, 7.323, 10.417], [9.149, 4.119, 8.059], [7.995, 1.157, 15.495], [2.651, 0.53, 7.937], [2.866, 8.123, 11.559], [9.586, 7.378, 7.045], [9.504, 0.503, 5.62], [8.792, 3.213, 5.62], [6.974, 1.133, 5.43], [3.508, 1.426, 11.296], [6.045, 9.573, 6.775], [7.465, 4.813, 12.834], [5.433, 1.809, 7.318], [8.686, 4.574, 6.565], [8.183, 3.451, 12.33], [6.148, 8.126, 16.982], [1.158, 4.635, 11.266], [1.196, 0.878, 8.571], [6.413, 4.297, 13.988], [10.424, 8.464, 6.148], [8.059, 2.799, 20.752], [4.44, 6.562, 13.068], [3.031, 2.667, 18.778], [8.018, 6.755, 18.905], [9.807, 1.245, 22.681], [2.728, 9.264, 20.36], [6.308, 0.219, 18.844], [6.035, 8.118, 18.754], [4.579, 1.35, 19.127], [7.971, 1.363, 19.037], [9.989, 3.836, 20.447], [4.547, 6.566, 19.192], [6.307, 5.024, 24.069], [2.785, 5.616, 15.491], [4.558, 8.976, 24.434], [4.572, 2.576, 20.839], [4.558, 7.608, 22.963], [4.914, 3.791, 15.857], [2.802, 3.774, 22.483], [6.306, 6.492, 22.675], [9.81, 3.774, 22.486], [9.806, 5.023, 24.072], [2.804, 1.245, 22.678], [6.291, 9.358, 20.398], [4.554, 3.727, 24.434], [1.059, 8.973, 24.435], [2.824, 7.788, 18.92], [9.806, 6.493, 22.679], [4.493, 2.478, 13.616], [1.058, 3.726, 24.446], [1.056, 0.916, 24.496], [8.056, 0.919, 24.495], [5.112, 6.818, 17.044], [8.053, 6.171, 24.493], [6.314, 3.772, 22.486], [4.558, 0.917, 24.488], [4.429, 5.088, 20.628], [4.557, 2.358, 22.962], [6.314, 9.021, 22.48], [2.767, 3.901, 20.326], [1.056, 7.608, 22.96], [1.055, 6.169, 24.493], [8.057, 7.61, 22.961], [1.191, 6.616, 18.912], [6.614, 1.69, 14.746], [7.801, 8.131, 17.208], [9.596, 2.904, 18.648], [1.022, 7.774, 20.749], [9.806, 10.27, 24.066], [9.845, 9.32, 20.292], [1.111, 2.682, 20.89], [8.256, 10.065, 15.4], [2.808, 6.494, 22.679], [6.309, 10.273, 24.065], [9.809, 9.022, 22.479], [4.607, 7.855, 20.833], [6.165, 3.926, 20.409], [7.985, 7.914, 20.67], [1.056, 2.36, 22.97], [8.058, 2.362, 22.968], [2.806, 10.269, 24.065], [8.062, 3.728, 24.444], [6.437, 5.589, 19.327], [3.003, 5.296, 18.51], [2.805, 5.022, 24.07], [6.31, 1.244, 22.675], [9.953, 7.873, 18.662], [4.558, 6.17, 24.496], [8.06, 8.976, 24.436], [9.691, 9.037, 16.884], [2.806, 9.021, 22.478], [1.038, 10.292, 20.338], [4.549, 0.618, 12.844], [5.346, 9.477, 16.502], [4.893, 5.923, 15.047], [9.17, 5.503, 19.841], [0.63, 5.038, 17.298], [9.544, 7.801, 15.162], [0.682, 1.248, 14.556], [0.917, 6.405, 15.233], [6.45, 7.599, 15.14], [1.064, 7.7, 16.745], [1.482, 7.789, 13.768], [8.289, 5.441, 17.239], [9.449, 3.898, 16.877], [6.201, 2.7, 18.86], [2.872, 3.666, 16.859], [3.372, 10.041, 16.551], [6.712, 5.438, 11.567], [9.24, 1.911, 14.72], [7.972, 8.052, 13.935], [1.134, 5.106, 20.23], [8.117, 10.506, 20.621], [3.217, 10.306, 18.538], [9.342, 10.353, 18.408]]}, "notes_on_the_results": {"known_limit": "Where our DFT code holds a lanthanide's 4f shell in the core, it uses pslibrary's PAW files with an added f projector. That projector was set by agreement with VASP, so a repeat in VASP isn't wholly independent. "}, "run_times": ["melt and quench of 2 cells with the learned potential PET-MAD, 64 runs (167 atoms): 2,096 to 4,806 s each on 4 vCPUs (AMD EPYC, Intel Xeon).", "r²SCAN relaxation in our DFT code, 128 runs (167 atoms): 538 to 2,374 s each on 16 vCPUs (AMD EPYC, Intel Xeon).", "HSE06 single point in our DFT code, 4 runs (167 atoms): 766 to 1,958 s each on 16 vCPUs (AMD EPYC, Intel Xeon)."]}